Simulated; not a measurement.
{"material": "amorphous Si₇₇Mg₂₃ oxynitride with 43% N", "family": "silicate glasses and oxynitrides", "design": {"base": "Si", "second": "Mg", "second_percent": 23, "third": null, "third_percent": 0, "fourth": null, "fourth_percent": 0, "nitrogen": 43}, "nominal_atomic_percent": {"Mg": 9.36, "N": 25.5, "O": 33.8, "Si": 31.34}, "method": "One cell of this glass, which learned potentials quenched from the melt and DFT then relaxed. One cell's values scatter about the glass's. Springs kept the hot anions from pairing. So fast a quench leaves more disorder than a real glass has, and the composition may really crystallise or unmix. VASP then calculated the cells in r²SCAN+rVV10 at one k-point, without spin. A cell counts as relaxed if no force is over 0.15 eV/Å. A learned potential proposes how the ions follow a strain or a field, and directions in which it slides are pinned. That can leave one cell's modulus a fifth too high. The moduli are Voigt's averages, an upper bound. Neighbours are counted within 1.32 times the cation's usual distance to its three nearest anions, and their means are over the cations. The mean bond length averages each kind of bond's median. The formation energy is from the elements' crystals and molecules, whose runs had their own cutoff and k-meshes, with no correction. The electrons' responses are plain r²SCAN's. The spectrum is of independent electrons on a finer mesh, with the empty bands raised by HSE06's shift. Tauc's line is fitted where α is 30,000 to 200,000 per cm, and no gap is given where it ends well below the cells' lowest transitions. The index is at 633 nm, from ε∞ in a finite field, with that spectrum's dispersion.", "check_against_measurements": {"summary": "Against measurements on dense films and bulk glasses of oxides and oxynitrides, this method's mean error, and its root-mean-square error in a change, were: density 1% low and 5% (45 cases); Young's modulus 18% low and 21% (29 cases); index 1% high and 3% (34 cases); dielectric constant κ 3% low and 37% (76 cases); Tauc gap 13% low and 23% (31 cases, and 1 with no value). Over amorphous materials of all sorts, they were 1% high and 2% for 50 bond lengths, and 1% high and 13% for 53 coordination numbers. No formation energy or thermal conductivity was compared.", "properties": {"density": {"bar": "met", "least_change_taken_as_resolved": "12%"}, "Young's modulus": {"bar": "missed, with an error in a change of 21% (23% among films), against a bar of 11% and 64% for predicting no change", "least_change_taken_as_resolved": "26%"}, "refractive index": {"bar": "missed, with an error in a change of 4.1% among films, against a bar of 3.5% and 19% for predicting no change", "least_change_taken_as_resolved": "7%"}, "dielectric constant κ": {"bar": "missed, with an error in a change of 37% (45% among films), against a bar of 15% and 90% for predicting no change", "least_change_taken_as_resolved": "57%"}, "Tauc gap": {"bar": "missed, with an error in a change of 23%, against a bar of 9% and 39% for predicting no change", "least_change_taken_as_resolved": "26%"}, "mean bond length": {"bar": "missed, with an error in a change of 2.7% among films, against a bar of 2% and 22% for predicting no change", "least_change_taken_as_resolved": "4%"}, "mean coordination number": {"bar": "missed, with an error in a change of 13% (15% among films), against a bar of 10% and 69% for predicting no change", "least_change_taken_as_resolved": "17%"}}}, "atoms_in_the_cell": {"Mg": 10, "N": 26, "O": 35, "Si": 32}, "density_g_per_cm3": 2.799, "youngs_modulus_gpa": 148.076, "mean_coordination": 4.167, "mean_bond_length_angstrom": 1.789, "formation_energy_ev_per_atom": -2.105, "static_dielectric_constant": 7.38, "refractive_index": 1.759, "tauc_gap_ev": 5.295, "bulk_modulus_gpa": 90.902, "shear_modulus_gpa": 60.267, "electronic_dielectric_constant": 3.031, "hse06_gap_between_levels_at_gamma_ev": 4.621, "failures": [], "structure_from_the_learned_potential": {"cubic_cell_side_angstrom": 10.734, "positions_angstrom": {"Mg": [[7.419, 1.604, 3.173], [7.482, 2.506, 7.403], [4.728, 4.76, 2.581], [6.198, 9.435, 6.176], [0.796, 4.618, 0.344], [9.76, 2.255, 1.655], [7.839, 7.803, 4.54], [3.58, 6.025, 10.202], [6.359, 5.365, 10.537], [4.747, 10.605, 0.284]], "N": [[10.284, 4.438, 4.117], [4.437, 9.421, 1.926], [0.565, 8.587, 1.998], [3.64, 7.107, 5.294], [1.099, 2.278, 4.821], [2.419, 4.454, 4.417], [5.96, 5.684, 4.227], [6.002, 3.717, 6.48], [7.377, 3.518, 9.662], [5.907, 8.536, 4.217], [3.706, 1.986, 5.733], [2.901, 2.037, 0.068], [9.047, 3.449, 6.458], [7.033, 10.465, 2.383], [4.171, 3.463, 8.796], [3.772, 5.428, 7.431], [7.426, 0.305, 7.23], [7.543, 7.478, 9.138], [1.146, 3.202, 2.028], [2.699, 7.478, 0.478], [8.141, 8.367, 0.761], [3.89, 6.715, 2.856], [4.609, 4.504, 0.582], [5.989, 9.705, 9.696], [1.045, 6.772, 3.972], [9.378, 1.858, 3.879]], "O": [[0.721, 0.672, 9.475], [5.735, 7.419, 6.91], [8.147, 8.935, 6.067], [9.505, 6.565, 2.286], [0.604, 8.933, 10.084], [5.436, 7.338, 0.395], [5.22, 3.144, 3.82], [7.784, 2.375, 1.415], [8.303, 5.574, 0.259], [1.858, 3.614, 7.12], [2.721, 1.409, 8.069], [9.653, 9.765, 8.207], [7.649, 0.956, 9.818], [9.562, 7.05, 4.656], [1.453, 0.483, 1.472], [3.498, 7.914, 8.115], [5.468, 1.9, 0.143], [2.005, 4.929, 9.552], [9.079, 8.869, 3.256], [7.57, 3.54, 4.212], [10.003, 0.297, 6.029], [9.657, 0.005, 1.597], [8.044, 5.996, 6.862], [0.528, 10.567, 3.804], [10.72, 6.658, 0.172], [5.269, 0.446, 4.099], [3.18, 10.27, 9.617], [5.391, 1.241, 8.2], [9.571, 4.923, 8.743], [6.03, 5.5, 8.573], [10.682, 5.682, 6.536], [3.351, 1.748, 2.836], [1.529, 9.593, 7.739], [9.965, 3.51, 0.12], [4.069, 10.207, 6.999]], "Si": [[4.096, 6.973, 6.901], [2.64, 6.272, 4.13], [4.033, 7.842, 1.467], [5.019, 7.08, 4.196], [4.079, 1.158, 7.219], [8.398, 9.628, 1.943], [1.092, 7.91, 0.505], [2.328, 3.097, 5.655], [7.123, 2.215, 10.699], [8.826, 4.277, 10.02], [6.659, 0.187, 8.746], [10.653, 5.893, 4.934], [9.12, 3.323, 4.773], [5.636, 9.804, 3.075], [10.608, 1.029, 4.705], [9.331, 4.958, 7.145], [5.153, 4.391, 7.724], [4.339, 1.777, 4.131], [3.088, 9.468, 8.13], [6.778, 8.335, 10.305], [2.207, 1.92, 1.673], [4.321, 3.081, 10.48], [2.737, 4.343, 8.256], [0.359, 9.912, 8.852], [2.3, 0.992, 9.575], [8.848, 10.167, 6.83], [9.124, 6.907, 0.76], [0.997, 3.619, 3.677], [0.398, 10.243, 2.227], [6.969, 6.7, 7.86], [10.35, 7.652, 3.203], [6.199, 4.169, 4.877]]}}, "structure_relaxed_by_dft": {"cubic_cell_side_angstrom": 10.702, "positions_angstrom": {"Mg": [[7.395, 1.593, 3.165], [7.459, 2.51, 7.4], [4.792, 4.793, 2.545], [6.165, 9.425, 6.162], [0.795, 4.591, 0.343], [9.727, 2.25, 1.662], [7.802, 7.768, 4.536], [3.582, 6.003, 10.172], [6.353, 5.38, 10.487], [4.754, 10.565, 0.278]], "N": [[10.238, 4.428, 4.1], [4.406, 9.41, 1.927], [0.551, 8.553, 1.982], [3.628, 7.09, 5.278], [1.094, 2.264, 4.81], [2.39, 4.446, 4.434], [5.999, 5.711, 4.21], [5.99, 3.704, 6.452], [7.36, 3.479, 9.604], [5.881, 8.545, 4.211], [3.697, 1.993, 5.721], [2.878, 2.057, 0.063], [9.021, 3.435, 6.438], [7.002, 10.445, 2.334], [4.149, 3.439, 8.76], [3.743, 5.4, 7.392], [7.407, 0.32, 7.202], [7.524, 7.401, 9.138], [1.139, 3.197, 2.025], [2.697, 7.451, 0.473], [8.124, 8.337, 0.754], [3.888, 6.696, 2.85], [4.617, 4.499, 0.565], [5.959, 9.648, 9.631], [1.045, 6.753, 3.946], [9.356, 1.845, 3.86]], "O": [[0.7, 0.67, 9.449], [5.712, 7.393, 6.888], [8.103, 8.892, 6.069], [9.462, 6.543, 2.287], [0.599, 8.893, 10.046], [5.43, 7.322, 0.406], [5.17, 3.2, 3.811], [7.755, 2.384, 1.42], [8.283, 5.521, 0.277], [1.815, 3.585, 7.122], [2.706, 1.386, 8.045], [9.605, 9.717, 8.191], [7.634, 0.914, 9.819], [9.539, 7.048, 4.656], [1.463, 0.478, 1.462], [3.479, 7.889, 8.101], [5.45, 1.881, 0.145], [1.998, 4.913, 9.538], [9.036, 8.852, 3.25], [7.532, 3.499, 4.191], [9.977, 0.279, 6.013], [9.632, 0.014, 1.585], [8.025, 5.974, 6.834], [0.534, 10.52, 3.792], [10.695, 6.61, 0.177], [5.297, 0.501, 4.074], [3.169, 10.234, 9.603], [5.378, 1.241, 8.194], [9.547, 4.914, 8.723], [5.999, 5.474, 8.537], [10.662, 5.667, 6.517], [3.351, 1.746, 2.823], [1.519, 9.567, 7.705], [9.945, 3.47, 0.109], [4.075, 10.176, 6.977]], "Si": [[4.069, 6.95, 6.886], [2.634, 6.246, 4.119], [4.022, 7.829, 1.464], [5.011, 7.082, 4.189], [4.075, 1.167, 7.203], [8.37, 9.604, 1.923], [1.09, 7.873, 0.498], [2.307, 3.09, 5.654], [7.105, 2.192, 10.669], [8.804, 4.24, 9.985], [6.642, 0.183, 8.717], [10.624, 5.879, 4.914], [9.086, 3.304, 4.755], [5.616, 9.8, 3.058], [10.582, 1.016, 4.692], [9.314, 4.938, 7.125], [5.125, 4.368, 7.688], [4.328, 1.808, 4.121], [3.079, 9.447, 8.108], [6.758, 8.304, 10.273], [2.205, 1.922, 1.667], [4.312, 3.07, 10.443], [2.715, 4.323, 8.235], [0.348, 9.878, 8.821], [2.283, 0.991, 9.557], [8.816, 10.133, 6.81], [9.094, 6.874, 0.753], [0.985, 3.61, 3.672], [0.402, 10.208, 2.213], [6.946, 6.671, 7.829], [10.311, 7.638, 3.196], [6.191, 4.181, 4.859]]}}, "run_times": ["melt and quench on the learned potential PET-MAD-S 1.6 (with VASP's single points, to correct its pressure), 6 runs (101 to 103 atoms): 4,157 to 6,533 s each on 4 vCPUs (AMD EPYC, Intel Xeon).", "r²SCAN+rVV10 relaxation in VASP, 6 runs (101 to 103 atoms): 209 to 310 s each on 16 vCPUs (AMD EPYC, Intel Xeon).", "r²SCAN response to a field in VASP, 4 runs (101 to 103 atoms): 407 to 1,115 s each on 16 vCPUs (AMD EPYC, Intel Xeon).", "r²SCAN+rVV10 force constants in VASP, 4 runs (101 to 103 atoms): 454 to 804 s each on 16 vCPUs (AMD EPYC, Intel Xeon).", "r²SCAN+rVV10 elastic constants in VASP, 6 runs (101 to 103 atoms): 683 to 1,232 s each on 16 vCPUs (AMD EPYC, Intel Xeon).", "HSE06 levels in VASP, 4 runs (101 to 103 atoms): 119 to 197 s each on 16 vCPUs (AMD EPYC).", "r²SCAN optical spectrum in VASP, 4 runs (101 to 103 atoms): 528 to 727 s each on 16 vCPUs (AMD EPYC)."]}